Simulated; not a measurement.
{"formula": "Ra4CoRe2O12", "space_group": "R-3m", "property": "band gap", "method": {"name": "HSE06, without phonons or spin–orbit coupling, but for the values that name the coupling", "program": "dft", "known_error": "In our tests on 44 magnetic insulators of 3d metals, HSE06 missed the measured gap, mostly an edge of absorption, by 0.7 eV on average, and was usually too wide."}, "notes": ["Excitations within a partly filled d shell can absorb light far below this gap.", "That is with the moments along c, and is only an estimate, since a magnet's band edges may be other states in the two methods.", "Coordinates of k are in the reciprocal axes of the conventional cell.", "The remaining notes are on the crystal's structure and ground state.", "Nearly all the compounds of Ra from which the hull is built are copies of like elements' compounds, so a missing competing phase is likelier than usual.", "r²SCAN+U can choose the wrong magnetic order, or give one to a crystal that really has none."], "caution": "The crystal's structure or ground state is in some doubt; see the notes after the results.", "values": {"band_gap_eV": 2.78, "gap_type": "direct", "valence_top_at": "zone-boundary point k = (0.5, 0, 0.5)", "conduction_bottom_at": "zone-boundary point k = (0.5, 0, 0.5)", "least_direct_gap_eV": 2.78, "band_gap_with_spin_orbit_eV": 2.74, "sizes_of_the_largest_moments_within_atomic_spheres_μB": {"Co": 2.69}}, "structure": {"cell": {"a": 5.818, "c": 28.392}, "sites": [["Ra", "6c", 0, 0, 0.1308], ["Ra", "6c", 0, 0, 0.2919], ["Co", "3a", 0, 0, 0], ["Re", "6c", 0, 0, 0.4182], ["O", "18h", 0.1529, 0.8471, 0.4528], ["O", "18h", 0.1556, 0.8444, 0.6229]], "relaxed_in": "r²SCAN+U (U = 2.3 eV on Co)", "starting_structure": "a guess, made by putting other elements into another crystal's structure, with its cell estimated from like compounds, by learned potentials and a fit to DFT's volumes"}, "ground_state": {"method": "r²SCAN+U", "program": "dft", "energy_above_hull_meV_per_atom": 0, "band_gap_eV": 2.04, "band_gap_with_spin_orbit_eV": 2.01, "magnetic_order": "ferromagnetic", "kind_of_order_is_decided_in_this_method": false}, "notes_on_the_results": {"notes": ["Both edges belong to the minority spin.", "The conduction bands are as low at a point near k = (0, 0.48, 0.08), to within 0.01 eV.", "The gap with spin–orbit coupling is HSE06's, less the 0.04 eV that the coupling takes from the gap in r²SCAN+U on this structure.", "The remaining notes are on the crystal's structure and ground state.", "The magnetic order is undecided, since the lowest states are too close to rank with confidence."]}, "run_times": {"this_property": ["HSE06 single point with band energies (19 atoms, 25 k-points, bands at 5 k-points, spin-polarised): 1.7 min on 32 vCPUs (Intel Xeon)."]}}